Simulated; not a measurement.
{"formula": "Ba3PdPt", "space_group": "C2/m", "property": "Bader charges", "method": {"name": "r²SCAN, with Bader's analysis of the density", "program": "our DFT code", "known_error": "In our tests on over 100 crystals, our DFT code's and VASP's mean charges of an element differed by 0.01 e in the median, and by about 0.3 e at most, in perchlorates, where our DFT code's match a calculation with all the electrons."}, "notes": ["A Bader charge is not an oxidation state: in a salt it's usually smaller, and in an alloy it also counts how the atoms share the space.", "Our own script averages the atoms' charges, and gives any maximum of the density on a bond between two like atoms of a non-metal or metalloid to those atoms.", "Electrons between the atoms, as in an electride, count as an atom's unless the density has a maximum there.", "The values leave out spin–orbit coupling."], "structure": {"cell": {"a": 15.154, "b": 4.461, "c": 11.74, "beta": 102.19}, "sites": [["Ba", "4i", 0.114, 0, 0.2378], ["Ba", "4i", 0.1285, 0, 0.5887], ["Ba", "4i", 0.361, 0, 0.0983], ["Pd", "4i", 0.4843, 0, 0.6134], ["Pt", "4i", 0.2603, 0, 0.8324]], "relaxed_in": "r²SCAN", "starting_structure": "a calculated one from the Alexandria database"}, "values": {"mean_charges_e": {"Ba": 1.02, "Pd": -1.4, "Pt": -1.63}, "mean_basin_volumes_Å3": {"Ba": 37.1, "Pd": 39.9, "Pt": 41.6}, "electrons_outside_the_atoms_per_formula_unit": 0.04}, "ground_state": {"method": "r²SCAN", "program": "our DFT code", "energy_above_hull_meV_per_atom": 42, "magnetic_order": "none"}, "notes_on_the_results": {"notes": ["The density has maxima away from the nuclei, whose 0.04 electrons per formula unit belong to no atom."]}, "run_times": {"this_property": ["Our DFT code, r²SCAN single point with Bader charges (10 atoms, 240 k-points): 18 s on 16 vCPUs (AMD EPYC)."]}}